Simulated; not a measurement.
{"formula": "Pd16S7", "space_group": "I-43m", "property": "plasma frequency and Fermi velocity", "method": {"name": "r²SCAN", "program": "The DFT code and BoltzTraP2 26.3.1", "known_error": "In our tests on 28 metals, its plasma frequencies missed the measured ones by 13% in the median and were mostly too high, most of all in the magnets Fe and FeSn, at 1.7 and 2.6 times the measured."}, "notes": ["BoltzTraP2 interpolated the bands from 165 irreducible k-points. The sums over the Fermi surface are at 300 K, without spin–orbit coupling. The plasma frequency is Drude's, unscreened. All electrons are taken to have one mean free path λ, which isn't calculated. Correlations that make electrons heavier are left out."], "structure": {"cell": {"a": 8.987}, "sites": [["Pd", "8c", 0.1158, 0.1158, 0.1158], ["Pd", "24g", 0.1692, 0.1692, 0.4174], ["S", "6b", 0, 0.5, 0.5], ["S", "8c", 0.3437, 0.3437, 0.3437]], "relaxed_in": "r²SCAN", "starting_structure": "a measured one from the Crystallography Open Database"}, "values": {"plasma_frequency_eV": 1.86, "rms_fermi_velocity_1e5_m_per_s": 1.76, "resistivity_times_mean_free_path_1e-16_ohm_m2": 27.4}, "ground_state": {"method": "r²SCAN", "program": "dft", "energy_above_hull_meV_per_atom": 0, "magnetic_order": "none"}, "run_times": {"this_property": ["r²SCAN single point with band energies, 7 runs (23 atoms, 5×5×5 k-mesh): from 11 s (bands at 16 k-points) to 4.3 min (bands at 320 k-points) on 16 vCPUs (AMD EPYC), summing to 10 min.", "BoltzTraP2, band interpolation and Boltzmann transport, 4 runs (23 atoms): from 4 s (9 bands, 16 irreducible k-points) to 8 s (11 bands, 165 irreducible k-points) on 4 vCPUs (AMD EPYC), summing to 20 s.", "Together these used 2.8 vCPU-hours."]}}